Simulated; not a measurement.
{"formula": "YAgMgF6", "space_group": "P4_2nm", "property": "lattice thermal conductivity", "of": {"temperature_K": 300}, "method": {"name": "harmonic phonons by finite displacements in r²SCAN", "program": "Our DFT code for the forces and phonopy 4.13 for the interpolation, with our own scripts for the force constants and sums", "known_error": "In our tests of r²SCAN, 11 of 136 crystals with a measured structure had an imaginary mode, and in 7 crystals whose lowest mode was at 20i to 73i cm⁻¹, VASP's lay within 9 cm⁻¹ of it."}, "notes": ["The remaining notes are on the crystal's structure and ground state.", "r²SCAN puts Cu's and Ag's filled d levels too high, so such a compound's gap is typically 1 to 2 eV too narrow, and can close."], "caution": "Some of these results are doubtful; see the notes after them.", "structure": {"cell": {"a": 5.111, "c": 10.054}, "sites": [["Ag", "2a", 0, 0, 0], ["Y", "2a", 0, 0, 0.3283], ["Mg", "2a", 0, 0, 0.6669], ["F", "4c", 0.1736, 0.1736, 0.5092], ["F", "4c", 0.2011, 0.2011, 0.8031], ["F", "4c", 0.2267, 0.2267, 0.1856]], "relaxed_in": "r²SCAN", "starting_structure": "a calculated one from the Alexandria database"}, "values": {"conductivity_W_per_m_K": null}, "ground_state": {"method": "r²SCAN", "program": "our DFT code", "energy_above_hull_meV_per_atom": 92, "magnetic_order": "none"}, "notes_on_the_results": {"notes": ["No conductivity was calculated, since the Boltzmann equation needs every phonon to be real.", "There are imaginary modes at 1 of the 6 wavevectors that were calculated. The lowest calculated mode is 11i cm⁻¹ at M. It has 56% of its kinetic energy on Ag, 27% on F and 17% on Y, and moves the atoms mostly perpendicular to c. Ag moves furthest. So the crystal would probably distort at 0 K, unless zero-point motion prevents it. Heat can make such a structure stable, which harmonic phonons can't show."]}, "run_times": {"this_property": ["Our DFT code, r²SCAN single point, 19 runs (18 atoms, 64 k-points): 20 to 38 s each on 4 vCPUs (AMD EPYC), summing to 10 min.", "Our DFT code, r²SCAN single point, 55 runs (36 atoms, 32 k-points): 15 to 25 s each on 16 vCPUs (AMD EPYC), summing to 19 min.", "Our DFT code, r²SCAN DFPT permittivity and Born charges with their ground state (18 atoms, 75 k-points, further k-points of its own for the field's response): 26 s on 16 vCPUs (AMD EPYC).", "phonopy, phonon spectrum and thermal properties from given force constants (18 atoms): 3 s on 4 vCPUs (AMD EPYC).", "phonopy, phonon density of states from given force constants (18 atoms): 2 s on 4 vCPUs (AMD EPYC).", "Together these used 5.8 vCPU-hours."]}}